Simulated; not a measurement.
{"formula": "Au2ZrGa", "space_group": "I4/mmm", "property": "relaxed structure and formation energy", "method": {"name": "r²SCAN", "program": "our DFT code", "known_error": "On alloys and other crystals with few anions or none in our tests, it missed measured formation enthalpies by 0.05 eV per atom and volumes by 1.5% on average. Its competing phases and elements may have used any of our builds. Put on one zero, their energies agreed within 0.13 meV per atom in nine of ten, but about one magnetic run in fifty ended in another state."}, "notes": ["A learned potential took the relaxation's first steps, and DFT finished it. No distortion of lower symmetry was looked for, except any that an order of spins or orbitals brings, so the crystal may be unstable against one.", "The values with spin–orbit coupling rest on a further run, with no atom moved. All the others leave it out. In our tests on six compounds, our DFT code and VASP differed by 0.01 eV per atom on average in the coupling's effect on the formation energy.", "The hull is built from a list of measured and predicted phases of these elements, in the same method. Most of those were relaxed by a learned potential and then loosely by DFT, which in a few left the potential's cell as it was.", "In our tests the cohesive energies of 22 transition metals missed by 0.4 eV per atom on average, and a compound carries its elements' errors in proportion.", "The states at the Fermi level are averaged over about 0.1 eV.", "The formation energy is relative to fcc Au, ω-Zr (lower in r²SCAN than its usual form) and α-Ga."], "structure": {"cell": {"a": 4.3, "c": 7.859}, "sites": [["Au", "4d", 0, 0.5, 0.25], ["Zr", "2a", 0, 0, 0], ["Ga", "2b", 0, 0, 0.5]], "relaxed_in": "r²SCAN", "before_relaxation": {"source": "a calculated one from the Alexandria database", "space_group": "I4/mmm", "cell": {"a": 4.368, "c": 7.826}, "sites": [["Au", "4d", 0, 0.5, 0.25], ["Zr", "2a", 0, 0, 0], ["Ga", "2b", 0, 0, 0.5]]}}, "values": {"formation_energy_eV_per_atom": -0.47, "energy_above_hull_meV_per_atom": 90, "cohesive_energy_eV_per_atom": 4.31, "band_gap_eV": 0.0, "states_at_fermi_level_per_eV_per_atom": 0.46, "unenhanced_sommerfeld_coefficient_mJ_per_K2_per_mol_of_atoms": 1.07, "density_g_per_cm3": 12.68, "volume_Å3_per_atom": 18.17, "magnetic_order": "none", "formation_energy_with_spin_orbit_eV_per_atom": -0.486, "band_gap_with_spin_orbit_eV": 0.0, "states_at_fermi_level_with_spin_orbit_per_eV_per_atom": 0.48, "dimensions_of_bonding": 3, "is_polar": false, "nearest_neighbours_Å": {"Au–Ga": 2.91, "Au–Zr": 2.91}, "neighbours": {"Au": "4 Zr at 2.91 Å, 4 Ga at 2.91 Å and 4 Au at 3.04 Å [cuboctahedron]", "Zr": "8 Au at 2.91 Å and 4 Ga at 3.04 Å [cuboctahedron]", "Ga": "8 Au at 2.91 Å and 4 Zr at 3.04 Å [cuboctahedron]"}, "lowest_mixture_of_other_formulas": [{"formula": "ZrAuGa", "space_group": "P-6m2", "share_of_atoms": 0.5, "formation_energy_eV_per_atom": -0.68, "structure_is_from": "the Materials Project"}, {"formula": "ZrAu3", "space_group": "Pmmn", "share_of_atoms": 0.333, "formation_energy_eV_per_atom": -0.548, "structure_is_from": "the Materials Project"}, {"formula": "AuGa", "space_group": "Pnma", "share_of_atoms": 0.167, "formation_energy_eV_per_atom": -0.219, "structure_is_from": "the Materials Project"}], "energy_above_that_mixture_meV_per_atom": 90}, "notes_on_the_results": {"notes": ["Another structure of this formula, one built by analogy in space group Fm-3m, lies 5 meV per atom above the crystal, which counts as a tie, and has nearly the same volume.", "No lower state came from starting with parallel or opposed spins."]}, "run_times": {"relaxation_and_ground_state": ["The learned potential PET-MAD, first guess at the structure, which DFT may not use (4 atoms): 10 s on 4 vCPUs (AMD EPYC).", "Our DFT code, r²SCAN single point, 8 runs: from 8 s (4 atoms, 432 k-points, spin-polarised, light settings) to 26 s (8 atoms, 216 k-points, spin-polarised, light settings) on 4 vCPUs (Intel Xeon), summing to 1.8 min.", "Our DFT code, r²SCAN single point (8 atoms, 256 k-points, spin-polarised, light settings): 9 s on 16 vCPUs (AMD EPYC).", "Our DFT code, r²SCAN relaxation (4 atoms, 600 k-points, 8 steps): 20 s on 4 vCPUs (Intel Xeon).", "Our DFT code, r²SCAN relaxation (4 atoms, 3,456 k-points, 5 steps): 15 s on 16 vCPUs (AMD EPYC).", "Our DFT code, r²SCAN single point with band energies (4 atoms, 600 k-points, bands at 307 k-points): 21 s on 4 vCPUs (Intel Xeon).", "Our DFT code, r²SCAN single point with density of states (4 atoms, 2,025 k-points): 19 s on 4 vCPUs (Intel Xeon).", "Our DFT code, r²SCAN+SOC single point with density of states (4 atoms, 2,025 k-points): 17 s on 16 vCPUs (AMD EPYC).", "Together these used 23 vCPU-minutes."]}}